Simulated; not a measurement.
{"formula": "C10H6F4O4", "space_group": "P2_1/c", "property": "band gap under pressure", "method": {"name": "r²SCAN+rVV10, from cells of slightly less and more volume with the shape and atoms relaxed, at 0 K", "program": "dft", "known_error": "In our tests of r²SCAN on nine mostly stiff crystals without moments, the gap's dE/d ln V was on average 1.0 eV from the measured one and its dE/dP 7 meV per GPa, though a soft crystal's error per GPa can be many times that."}, "notes": ["Its molecules, chains or layers are only weakly bound to one another, so the modulus, and any slope per GPa, is rough.", "The remaining notes are on the crystal's structure and ground state.", "In a crystal of molecules, the gap in r²SCAN+rVV10 was typically 35 to 45% narrower than by G₀W₀ in our tests."], "values": {"gap_slope_with_pressure_meV_per_GPa": -143, "gap_slope_with_log_volume_eV": 1.98, "least_direct_gap_slope_with_log_volume_eV": 1.66, "hydrostatic_bulk_modulus_GPa": 13.8}, "structure": {"cell": {"a": 6.25, "b": 4.607, "c": 17.189, "beta": 107.52}, "sites": [["C", "4e", 0.024, 0.2037, 0.4412], ["C", "4e", 0.0417, 0.0839, 0.878], ["C", "4e", 0.1815, 0.5715, 0.0654], ["C", "4e", 0.205, 0.1275, 0.5082], ["C", "4e", 0.2728, 0.597, 0.304], ["H", "4e", 0.1607, -0.0336, 0.7448], ["H", "4e", 0.2405, 0.8196, 0.3186], ["H", "4e", 0.4469, 0.5699, 0.306], ["O", "4e", 0.1094, 0.0778, 0.1574], ["O", "4e", 0.2401, 0.0991, 0.8652], ["F", "4e", 0.3578, 0.6184, 0.1301], ["F", "4e", 0.4029, 0.2423, 0.0223]], "relaxed_in": "r²SCAN+rVV10", "starting_structure": "a measured one from the Crystallography Open Database"}, "ground_state": {"method": "r²SCAN+rVV10", "program": "dft", "energy_above_hull_meV_per_atom": 318, "band_gap_eV": 3.15, "magnetic_order": "none"}, "notes_on_the_results": {"notes": ["With 2% less and more volume (steps of 0.02 in ln V), and the shape and atoms relaxed, the pressure changes by +0.30 and −0.25 GPa, which is a bulk modulus of 13.8 GPa. Each 1% of volume changes a by 0.24%, b by 0.24% and c by 0.49%, and the angles too.", "The r²SCAN+rVV10 gap changes by −39 meV when squeezed and by +40 meV when stretched, so dE/d ln V is 1.98 eV and dE/dP is −143.2 meV per GPa.", "The least direct gap changes by −33 meV when squeezed and by +33 meV when stretched, so its dE/d ln V is 1.66 eV and its dE/dP is −120.1 meV per GPa.", "The remaining notes are on the crystal's structure and ground state.", "Its volume ends 9% smaller than in the measured structure from which it began. The calculation leaves out thermal and zero-point expansion."]}, "run_times": {"this_property": ["r²SCAN+rVV10 relaxation in a fixed cell, 9 runs (48 atoms, 80 k-points): from 15 s (1 step) to 60 s (7 steps) on 16 vCPUs (Intel Xeon), summing to 7.0 min.", "r²SCAN+rVV10 single point with band energies, 3 runs (48 atoms, 24 k-points, bands at 40 k-points): 16 to 23 s each on 16 vCPUs (Intel Xeon), summing to 59 s.", "Together these used 2.1 vCPU-hours."]}}